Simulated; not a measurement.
{"formula": "CuBr", "space_group": "F-43m", "property": "relaxed structure and ground state", "method": {"name": "LAK", "program": "VASP 6.6.1", "in_general": "The crystal is relaxed with density functional theory in VASP, a plane-wave PAW code, using LAK, a meta-GGA functional, with spin. DFT starts from a learned potential's guess (PET-MAD or PET-OMat) where that lies near the starting structure, and from the starting structure too where the guess goes far. A few collinear magnetic orders are tried wherever a moment survives, and the relaxation keeps the starting symmetry unless such an order lowers it. All this is at 0 K, for perfectly ordered crystals, without zero-point energy, spin–orbit coupling, a Hubbard U or long-range dispersion forces. VASP gives the energies, forces and stresses, and our own optimiser moves the atoms and the cell, with the stress corrected for the finite cutoff."}, "values": {"volume_Å3_per_atom": 24.13, "density_g_per_cm3": 4.94, "formation_energy_eV_per_atom": -0.439, "band_gap_eV": 0.96, "least_direct_gap_eV": 0.96, "magnetic_order": "none"}, "structure": {"cell": {"a": 5.779}, "sites": [["Cu", "4a", 0, 0, 0], ["Br", "4c", 0.25, 0.25, 0.25]], "relaxed_in": "LAK", "starting_structure": "a measured one from the Crystallography Open Database", "before_relaxation": {"space_group": "F-43m", "cell": {"a": 5.695}, "sites": [["Cu", "4a", 0, 0, 0], ["Br", "4c", 0.25, 0.25, 0.25]]}}, "measured": ["Measured at an unlisted temperature: a = 5.695 Å (Hull and Keen, Physical Review B, 1994; COD 9013929). The relaxed volume is 4.5% larger."], "notes_on_the_results": {"notes": ["Relaxed CuBr: space group F-43m, 2 atoms in the primitive cell, 24.13 Å³ per atom, 4.94 g/cm³", "Neighbours: Cu has 4 Br at 2.50 Å [CuBr₄ tetrahedron]. Br has 4 Cu at 2.50 Å.", "Formation energy: −0.439 eV per atom, from fcc Cu (space group Fm-3m) and solid Br₂ (space group Cmce).", "Magnetism: no moments. No lower state came from starting with parallel or opposed spins.", "Band gap (LAK): 0.96 eV, direct, at Γ."]}, "run_times": {"this_calculation": ["VASP, LAK single point, 5 runs: from 16 s (2 atoms, 5×5×5 k-mesh, spin-polarised, light settings) to 49 s (4 atoms, 108 k-points, spin-polarised, light settings) on 4 vCPUs, summing to 2.0 min.", "The learned potential PET-OMat, finite-difference Hessian to precondition DFT's relaxation, 2 runs (2 atoms): 9 to 10 s each on 4 vCPUs (AMD EPYC).", "VASP, LAK relaxation, 2 runs (2 atoms): 35 s (6×6×6 k-mesh, 3 steps) and 46 s (5×5×5 k-mesh, 4 steps) on 4 vCPUs (AMD EPYC).", "VASP, LAK single point with band energies (2 atoms, 432 k-points, bands at 98 k-points): 39 s on 4 vCPUs (AMD EPYC).", "Together these used 17 vCPU-minutes."]}}